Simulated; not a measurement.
{"formula": "Mg4MnO5", "space_group": "C2/m", "property": "refractive index and optical absorption", "method": {"name": "r²SCAN+U by independent particles, moved to HSE06's gap, without excitons, local fields, phonons or spin–orbit coupling", "program": "dft", "known_error": "We have no test on magnets, and in our tests on 54 other crystals with direct gaps over 1.2 eV, it missed the refractive index measured below the gap by 3% on average."}, "notes": ["In a magnet one shift for all transitions is crude, and those within an ion's own shell, which colour many such crystals, are missing.", "The onsets share the error of HSE06's gap. We have no test on such salts of divalent manganese, and in our tests on ten ionic halides without moments, to which it gave 4 to 6 eV, HSE06 was 1.1 to 2.6 eV narrower than the measured band gap.", "The remaining notes are on the crystal's structure and ground state.", "In our tests on oxides of divalent Mn or Ni, the gap in r²SCAN with a U was mostly too narrow, by up to 1.8 eV.", "r²SCAN+U can choose the wrong magnetic order, or give one to a crystal that really has none."], "structure": {"cell": {"a": 10.002, "b": 3.003, "c": 7.392, "beta": 119.58}, "sites": [["Mg", "4i", 0.2003, 0, 0.7976], ["Mg", "4i", 0.401, 0, 0.5989], ["Mn", "2a", 0, 0, 0], ["O", "2c", 0, 0, 0.5], ["O", "4i", 0.2032, 0, 0.3067], ["O", "4i", 0.395, 0, 0.1066]], "relaxed_in": "r²SCAN+U (U = 1.7 eV on Mn)", "starting_structure": "a calculated one from the Alexandria database"}, "values": {"refractive_index_at_long_wavelengths": 1.77, "electronic_permittivity": 3.13, "refractive_index_at_589_nm": 1.79, "birefringence_at_long_wavelengths": 0.003, "birefringence_at_589_nm": 0.004, "abbe_number": 51, "onset_of_direct_absorption_at_1_per_μm_eV": 5.26, "onset_above_band_gap_eV": 1.15, "onset_of_direct_absorption_at_10_per_μm_eV": 5.68, "direct_absorption_at_589_nm_per_μm": 0, "efficiency_of_an_ideal_solar_cell_0.5_μm_thick_by_direct_absorption_percent": 0.0}, "ground_state": {"method": "r²SCAN+U", "program": "dft", "energy_above_hull_meV_per_atom": 16, "magnetic_order": "antiferromagnetic"}, "notes_on_the_results": {"notes": ["Every transition is moved up by 0.83 eV, which makes the least direct gap 4.29 eV, as in HSE06. The band gap in HSE06 is 4.12 eV, and without phonons nothing is absorbed between the two.", "The transition across r²SCAN+U's least direct gap is forbidden or nearly so: its Kane energy 2|p|²/m is under 0.01 eV. The first transition at that point whose mean Kane energy is 1 eV or more lies 1.75 eV higher.", "Direct absorption that is under 1 per μm, but can still matter in a thick piece, begins at the least direct gap of 4.29 eV.", "Some polarisation reaches 1 per μm at 5.19 eV, and at 5.37 eV all of them do, a spread of 0.18 eV. The first polarisation lies at 19° from c and the last at 25° from b, 89° apart.", "Up to 11 eV, the mean ε₂, smoothed, has peaks of 0.46 at 5.7 eV, 3.1 at 8.4 eV and 2.9 at 9.6 eV."]}, "run_times": {"this_property": ["HSE06 single point with band energies (20 atoms, 36 k-points, bands at 6 k-points, spin-polarised): 50 s on 16 vCPUs (AMD EPYC).", "r²SCAN+U single point with independent-particle optics, 2 runs (20 atoms, 210 k-points, spin-polarised): 46 s (1 k-point for the optics, 39 empty bands) and 24 min (58 empty bands) on 16 vCPUs (AMD EPYC).", "Together these used 6.8 vCPU-hours."]}}